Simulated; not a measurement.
{"step": "Al(N(CH3)2)* → Al* + N(CH3)2*", "covered_by": "Cl*, 4 in the cell, or 4.0 a nm²", "face": "RhAl(110)", "about": "Part of a network of reactions for the thermal atomic layer deposition of RhAl on itself. The slab was cut from the crystal at rev-vdW-DF2's lattice (a = 2.990 Å), and is 6.4 Å thick, with its lowest 50% of atoms held and Al and Rh outermost. In rev-vdW-DF2 it had the lowest surface energy of 8 endings of 5 low-index faces that aren't polar, each in its smallest cell, at chemical potentials midway between those of the film's equilibria with its two neighbouring solids. In rev-vdW-DF2's tests of this slab with Cl, CO and an adatom, a finer k-mesh than the energies' moved an energy of adsorption by up to 0.04 eV (2.3%), a wider cell (where the site was the same) by 0.009 eV (0.5%), and more held layers by 0.06 eV (3.7%), where the percentages are of those energies' mean size.", "method": "Plane-wave PAW DFT in our DFT code. rev-vdW-DF2 made the structures and vibrations, from starts that learned potentials proposed, and r²SCAN+rVV10, optB88-vdW and RPBE are single points on those structures. optB88-vdW is close kin to rev-vdW-DF2, so their agreement shows little. RPBE has no dispersion, so it binds large fragments too weakly, to the slab and to each other. A star marks what is adsorbed. Energies are electronic, with no zero-point energy unless they say so. PET-MAD ran with D3 dispersion. The slab is Al32Rh32, with its lowest 32 atoms held, in a cell of 1.01 nm² by 25 Å, with a dipole correction. Its k-mesh is 2×2 shifted for structures and 3×3 for energies, which are extrapolated from a Gaussian smearing of 0.2 eV. Each energy had a search for lower electronic states. rev-vdW-DF2's also tested for a magnet, and the other methods have spin only where it found one. In a bond or a structure the slab's atoms are marked (s) and the layer's (l), and z is from the slab's highest atom under the layer alone. Atoms count as bonded within 1.22 times the sum of their covalent radii plus 0.1 Å, and hollows of different stacking aren't told apart. Wavenumbers are with the slab held still, so by the reduced mass the stretch of a bond to one of its atoms is too low, by up to about half where that atom is much the lighter. The layer is held still too, so the stretch of a heavy atom's bond to one of its light atoms can be several times too low. The layer's copies are spectators, and whatever the equation names is added to them. Every structure has that same count, which stay whole on the slab but are arranged anew, and its energy is taken against the layer alone, as its own search arranged it, which needn't be the lowest way. What is added can squeeze the spectators into the rest of a small cell, which can cost more than on a wide face at this coverage. Only a metal atom that is added, bare or in a complex, may bond to spectators, and not if one of its ligands is their like. Any other bond to one counts as another species, and so as another step. Whether such a layer would form, or last at a process's temperature, isn't tested here. Each reactant and product is at its lowest found, in a cell of its own with the whole layer.", "the_layer_alone_in_rev-vdW-DF2": {"copies_by_their_bonds": {"Cl to 1 Al and 2 Rh": 4}}, "search": "The learned potential PET-MAD began 18 scans and 40 guesses with the bonds half made, tried tops in 112 further arrangements of the spectators, and refined the lowest. DFT tried 3 of its lowest paths, and a lower one may exist. Moves between sites, of the spectators too, are taken to be faster than the step.", "known_errors": ["Against 15 barriers of small molecules on Ru, Rh, Ir and NiAl, derived from measurements (three are those of functionals that match molecular beams, one of them RPBE), the mean absolute error was 0.41 eV (46% of the mean size) in rev-vdW-DF2, 0.50 (55%) in r²SCAN+rVV10, 0.35 (39%) in optB88-vdW and 0.16 (18%) in RPBE. On average rev-vdW-DF2 put the 7 from the gas 0.56 eV (77%) too low, the 5 splittings on the surface 0.29 eV (31%) too low and the 3 recombinations 0.28 eV (22%) too high. In rev-vdW-DF2, 29 differences between them of over 0.2 eV (0.87 on average) were 58% off, and 86% had the right sign. So rev-vdW-DF2 missed our pass mark (0.2 eV and 25%, with differences under 50% off and 85% right in sign). RPBE met it. Trends between faces are barely tested. No measured case had a halogen, a precursor or a large ligand, or was on Mo or a silicide.", "In all 26 whole reactions that were checked against tabulated enthalpies (of metal halides, carbonyls and RuO₄), all four methods put the way from the gaseous precursor to the film too far uphill, by a mean 1.6 to 1.9 eV a molecule (47% to 57% of the mean size). Their spread doesn't show this error, and how it's shared among the steps is unknown.", "That check is of clean faces. Among spectators only two values were checked, water's binding among O on Ru and CO's barrier to burning among O on Rh (with 0.44 of a layer, against the measured 0.5), and the mean absolute error was 0.18 eV (20% of the mean size) in rev-vdW-DF2, 0.33 (37%) in r²SCAN+rVV10, 0.18 (21%) in optB88-vdW and 0.27 (30%) in RPBE. These are too few for a pass.", "A lower arrangement may exist. A fragment that is no step's reactant has seldom had such a start.", "Of 161 random states and tops on covered faces, a search twice as long from another seed found one lower by over 0.1 eV for 29 (18%), by 1.12 eV at most, and only a higher one for 25. It found one for 1 of the 2 that had none.", "In 14 random cases with no spin in the narrower cells, VASP's r²SCAN+rVV10 gave the saddles' heights over their two ends within 0.008 eV of this program's on average (1.0% of their mean size), and 0.04 eV at worst."], "outcome": "The top is a saddle that was converged on DFT's forces, with a negative curvature along its mode. DFT relaxations from its two sides gave the structures before and after it. Those could stop at 0.05 eV/Å, so either may be a shelf and no true minimum.", "top_above_the_reactants_eV": {"covered": {"rev-vdW-DF2": 1.62, "r²SCAN+rVV10": 1.93, "optB88-vdW": 1.61, "RPBE": 2.17, "range": "0.56 eV, 31% of their mean size (0.32 eV without RPBE)"}, "clean": {"rev-vdW-DF2": 1.16, "r²SCAN+rVV10": 1.26, "optB88-vdW": 1.18, "RPBE": 1.75}}, "top_above_the_products_eV": {"covered": {"rev-vdW-DF2": 0.31, "r²SCAN+rVV10": 0.32, "optB88-vdW": 0.34, "RPBE": 0.4, "range": "0.09 eV, 26% of their mean size (0.03 eV without RPBE)"}, "clean": {"rev-vdW-DF2": 0.35, "r²SCAN+rVV10": 0.39, "optB88-vdW": 0.34, "RPBE": 0.31}}, "reaction_energy_eV": {"covered": {"rev-vdW-DF2": 1.31, "r²SCAN+rVV10": 1.61, "optB88-vdW": 1.27, "RPBE": 1.77, "range": "0.50 eV, 34% of their mean size (0.34 eV without RPBE)", "signs": "agree"}, "clean": {"rev-vdW-DF2": 0.8, "r²SCAN+rVV10": 0.86, "optB88-vdW": 0.84, "RPBE": 1.44}}, "rise_of_the_top_from_the_clean_face_eV": {"rev-vdW-DF2": 0.5, "r²SCAN+rVV10": 0.83, "optB88-vdW": 0.39, "RPBE": 0.56, "range": "0.44 eV, 77% of their mean size (0.44 eV without RPBE)", "signs": "agree"}, "rates": {"about": "By transition-state theory, at kT/h over the highest in free energy of the top and the two sides, with no tunnelling, diffusion or count of equivalent paths. Where two fragments meet, a constant is per site, and is to be multiplied by both coverages. The adsorbate's atoms vibrate harmonically on a rigid slab, with imaginary modes and those under 50 cm⁻¹ raised to that, which understates the entropy of what is loosely bound. They leave out the layer's own vibrations and the entropy of its arrangements.", "°C": [200, 300, 400], "forward": {"rev-vdW-DF2_zero_point_change_to_the_top_eV": -0.03, "rev-vdW-DF2_prefactor_over_the_top_at_300_°C_per_s": "5.6e+11", "log10_rate_constant_per_s": {"rev-vdW-DF2": [-5.2, -2.2, -0.1], "r²SCAN+rVV10": [-8.4, -4.9, -2.4], "optB88-vdW": [-5.1, -2.1, -0.1], "RPBE": [-11.1, -7.1, -4.3], "range": [6.0, 5.0, 4.2], "range_without_RPBE": [3.3, 2.8, 2.3]}}, "backward": {"rev-vdW-DF2_zero_point_change_to_the_top_eV": -0.02, "rev-vdW-DF2_prefactor_over_the_top_at_300_°C_per_s": "8.2e+12", "log10_rate_constant_per_s": {"rev-vdW-DF2": [9.7, 10.3, 10.7], "r²SCAN+rVV10": [9.7, 10.3, 10.7], "optB88-vdW": [9.4, 10.1, 10.5], "RPBE": [8.8, 9.6, 10.1], "range": [0.9, 0.7, 0.6], "range_without_RPBE": [0.3, 0.2, 0.2]}}}, "in_rev-vdW-DF2": {"apart": {"Al(N(CH3)2)*": "Al to 2 Al and 2 Rh; Al to a spectator's Cl", "Al*": "Al to 2 Al and 2 Rh", "N(CH3)2*": "N to 1 Al and 1 Rh"}, "along_the_path": {"before": {"eV_against_the_top_on_the_structures_mesh": -1.36, "parting_Al1–N6_Å": 1.78, "bonded": "Al to 2 Al and 2 Rh"}, "top": {"eV_against_the_top_on_the_structures_mesh": 0.0, "parting_Al1–N6_Å": 2.69, "bonded": "Al to 2 Al and 2 Rh; N to 1 Al"}, "after": {"eV_against_the_top_on_the_structures_mesh": -0.17, "parting_Al1–N6_Å": 3.4, "bonded": "Al to 2 Al and 2 Rh; N to 1 Al and 1 Rh"}}, "at_the_top": {"bonds_to_the_slab_Å": {"Al1–Rh(s)": [2.41, 2.42], "Al1–Al(s)": [2.68, 2.92], "N6–Al(s)": [1.95]}, "own_bonds_Å": {"C2–N6": 1.47, "N6–C7": 1.47}, "bader_charge_e": 0.45, "bader_charges_e": {"Al1": 1.12, "C2": 0.31, "N6": -1.31, "C7": 0.3}, "work_function_eV": {"the_layer_alone": 5.12, "with_it": 4.68}, "wavenumbers_cm-1": "176i 102 112 132 182 194 244 256 260 286 317 476 898 1007 1059 1101 1110 1186 1374 1387 1395 1415 1431 1449 2841 2848 2903 2928 2944 2977", "to_the_nearest_spectators_Å": ["H8–Cl(l) 2.73", "H3–Cl(l) 2.77", "H9–Cl(l) 3.20"], "structure_Å": "Al1 0.00 0.00 1.80; C2 -1.06 2.80 2.80; H3 -0.10 3.07 2.32; H4 -1.59 3.73 3.06; H5 -0.80 2.28 3.75; N6 -1.88 1.93 1.94; C7 -3.06 1.52 2.71; H8 -3.71 0.86 2.10; H9 -3.66 2.38 3.03; H10 -2.76 0.96 3.62; Al(s) -1.66 1.26 0.13; Al(s) 1.87 -1.33 -0.01; Rh(s) -0.77 -1.26 -0.11; Rh(s) 0.98 1.13 -0.11; Cl(l) -6.28 -0.05 2.07; Cl(l) 2.12 4.70 2.09; Cl(l) -4.76 5.19 1.96"}}, "doubts": ["Some of these results are doubtful; see the notes after them."], "notes_on_the_results": {"doubts": ["In rev-vdW-DF2 1 of 5 starts of Al* didn't stay as they were. The lowest of those bonded to a spectator, or changed or pushed off one, 1.15 eV below the given state, which may be short-lived."]}, "run_times": ["a search for a fragment's layers with the learned potential PET-MAD (80 atoms): 2,173 s on 16 vCPUs (AMD EPYC).", "anneals by molecular dynamics, and relaxations with a learned potential, and not DFT (68 atoms): 109 s on one shared H100.", "relaxations with a learned potential, and not DFT (68 atoms): 1 s on one shared H100.", "rev-vdW-DF2 relaxation of a slab in our DFT code, 5 runs (68 atoms): 37 to 44 s each on 16 vCPUs (AMD EPYC).", "rev-vdW-DF2 single point on a slab in our DFT code, with a search for lower electronic states, 4 runs (68 to 78 atoms): 18 to 502 s each on 16 vCPUs (AMD EPYC, Intel Xeon).", "a search for a fragment's poses with the learned potential PET-MAD (74 atoms): 496 s on 16 vCPUs (Intel Xeon).", "a search for a step's saddles with the learned potential PET-MAD, 2 runs (74 to 78 atoms): 418 to 1,623 s each on 16 vCPUs (Intel Xeon).", "a search for a fragment's poses among spectators with the learned potential PET-MAD (78 atoms): 484 s on 16 vCPUs (Intel Xeon).", "rev-vdW-DF2 search for a saddle and its ends in our DFT code, with the learned potential PET-MAD choosing the steps (78 atoms): 1,936 s on 16 vCPUs (Intel Xeon).", "r²SCAN+rVV10 single point on a slab in our DFT code, with a search for lower electronic states, 2 runs (68 to 78 atoms): 109 to 122 s each on 16 vCPUs (AMD EPYC).", "optB88-vdW single point on a slab in our DFT code, with a search for lower electronic states, 2 runs (68 to 78 atoms): 30 to 42 s each on 16 vCPUs (AMD EPYC).", "RPBE single point on a slab in our DFT code, with a search for lower electronic states, 2 runs (68 to 78 atoms): 33 to 34 s each on 16 vCPUs (AMD EPYC).", "rev-vdW-DF2 force constants of an adsorbate by finite differences in our DFT code, 2 runs (78 atoms): 288 to 830 s each on 16 vCPUs (AMD EPYC, Intel Xeon)."]}